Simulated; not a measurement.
{"formula": "EuZnGeS4", "space_group": "Fddd", "property": "relaxed structure and ground state", "method": {"name": "B3LYP", "program": "our DFT code", "in_general": "The crystal is relaxed with density functional theory in our DFT code, a plane-wave PAW code, using B3LYP, a hybrid functional that was fitted to molecules, with a fifth of exact exchange, with spin. DFT starts from a learned potential's guess (PET-MAD or PET-OMat) where that lies near the starting structure, and from the starting structure too where the guess goes far. A few collinear magnetic orders are tried wherever a moment survives, and the relaxation keeps the starting symmetry unless such an order lowers it. All this is at 0 K, for perfectly ordered crystals, without zero-point energy, spin–orbit coupling, a Hubbard U or long-range dispersion forces. Here r²SCAN relaxes each crystal first and searches its magnetic orders. B3LYP then relaxes it again on a coarser k-mesh, and its energy is corrected to the usual mesh by the change that r²SCAN shows between the two. In HSE06, where we tested it, that leaves an error of about 2 meV per atom in an insulator, and up to 20 in a metal. Where both functionals give a crystal no moments and a gap of over 0.15 eV, and r²SCAN shows that the coarser mesh displaces its structure, that is corrected in the same way.", "caveats": ["With divalent europium a hybrid's gap can depend on the code. In HSE06, on the same structures of 18 such crystals, VASP's gap was 6 to about 75% narrower than that of our DFT code, with a median of 13%. The difference was mostly about 0.2 eV, so it matters most in narrow gaps. Our DFT code is probably nearer to HSE06's own result, since its all-electron and PAW gaps agreed within 3% in three such crystals, though no independent code has confirmed that.", "Its measured Zn–S and Ge–S bonds are about equally long, so Zn and Ge are probably mixed in the real crystal. Here they are ordered."]}, "notes": ["Eu's 4f electrons are in the valence. Functionals often place such levels poorly, and we haven't tested B3LYP on them."], "caution": "Some of these results are doubtful; see the notes after them.", "structure": {"origin_choice": 2, "cell": {"a": 12.463, "b": 21.095, "c": 21.273}, "sites": [["Eu", "8a", 0.125, 0.125, 0.125], ["Eu", "8b", 0.125, 0.125, 0.625], ["Eu", "16g", 0.125, 0.125, 0.3674], ["Zn", "32h", 0.091, 0.2932, 0.2473], ["Ge", "32h", 0.129, 0.2611, 0.7521], ["S", "32h", 0.0084, -0.0001, 0.9145], ["S", "32h", 0.0034, 0.2504, 0.672], ["S", "32h", 0.0188, 0.345, 0.4995], ["S", "32h", 0.0216, 0.0754, 0.7508]], "relaxed_in": "B3LYP", "starting_structure": "a measured one from the Crystallography Open Database", "before_relaxation": {"space_group": "Fddd", "origin_choice": 2, "cell": {"a": 12.234, "b": 20.398, "c": 20.682}, "sites": [["Eu", "8a", 0.125, 0.125, 0.125], ["Eu", "8b", 0.125, 0.125, 0.625], ["Eu", "16g", 0.125, 0.125, 0.3732], ["Zn", "32h", 0.0862, 0.3041, 0.2498], ["Ge", "32h", 0.1241, 0.2625, 0.7505], ["S", "32h", 0.0007, 0, 0.9167], ["S", "32h", 0.0013, 0.2503, 0.667], ["S", "32h", 0.0044, 0.345, 0.4991], ["S", "32h", 0.0149, 0.0794, 0.7512]]}}, "values": {"volume_Å3_per_atom": 24.97, "density_g_per_cm3": 3.97, "formation_energy_eV_per_atom": -1.101, "band_gap_eV": 1.5, "magnetic_order": "ferrimagnetic", "net_spin_moment_μB_per_formula_unit": 3.5, "largest_atomic_spin_moment_μB": 6.94}, "measured": ["Measured at 296 K: a = 12.234 Å, b = 20.398 Å and c = 20.682 Å (Chi et al., RSC Advances, 2017; COD 7227463). The relaxed volume is 8.4% larger. In the measured cell, the relaxed fractional coordinates put every atom within 0.24 Å of its measured place."], "notes_on_the_results": {"notes": ["Relaxed EuZnGeS₄: space group Fddd, 56 atoms in the primitive cell, 24.97 Å³ per atom, 3.97 g/cm³", "Neighbours: Eu1 has 8 S (4 at 3.23 and 4 at 3.26 Å). Eu2 and Eu3 have 8 S at 3.09 to 3.29 Å. Zn has 4 S at 2.33 to 2.52 Å [ZnS₄, with angles of 94 to 129°]. Ge has 4 S (1 at 2.18, 1 at 2.21 and 2 at 2.32 Å) [GeS₄ tetrahedron, angles 91 to 121°]. S1 has 2 Zn at 2.33 and 2.34 Å (77° apart) and 2 Eu at 3.09 and 3.23 Å. S2 has 2 Ge at 2.32 Å (89° apart) and 2 Eu at 3.21 and 3.29 Å. S3 and S4 have 1 Ge at 2.18 to 2.21 Å, 1 Zn at 2.35 to 2.52 Å (Ge–S–Zn 107 to 123°) and 2 Eu at 3.15 to 3.26 Å. The shortest Zn–Zn distance is 2.91 Å, Ge–Ge 3.25 Å, Zn–Ge 3.67 Å and Eu–Ge 3.94 Å.", "DFT ends in this structure both from the starting structure and from a learned potential's guess. Those two relaxations were in r²SCAN, from whose result B3LYP went on.", "Formation energy: −1.101 eV per atom, from distorted bcc Eu (space group Cmme, antiferromagnetic in the lowest state that our search found in B3LYP), hcp Zn (space group P6_3/mmc), Ge (space group Fd-3m) and orthorhombic S₈ (space group Fddd).", "Magnetism: undecided, since a doubled cell would be over our limit of 80 atoms, and so no order that alternates from cell to cell was tried. The results here are for the lowest order that was found without doubling the cell, which is ferrimagnetic, with a net moment of 3.50 μB per formula unit (μ₀M = 0.233 T). There too, the lowest states are too close to rank with confidence. That doubt is from r²SCAN's search. Spins are opposed in all of the Eu1–Eu3 pairs at 5.16 Å and in none of the Eu2–Eu3 pairs at 5.48 Å. The pairs that S bridges at over 140° are Eu–S–Eu at 6.13 Å (141 to 152°), half opposed. The moments within atomic spheres, whose radii are about 0.4 of each atom's shortest bond and so grow with it, are Eu1 −6.94, Eu2 6.93, Eu3 6.92 μB. r²SCAN searched the magnetic orders from 37 collinear starts, and its best with opposed spins was then relaxed in B3LYP, as were parallel spins. In B3LYP it lies 0.3 meV per Eu below them, which is too little to rank them. The order that can't be ranked against this one has a net moment. In r²SCAN itself, the best order with opposed spins lies 1.3 meV per Eu below parallel spins.", "B3LYP began from r²SCAN's result, and ran on a coarser k-mesh. r²SCAN makes this crystal a metal, unlike B3LYP, so it can't correct the energy for that mesh, which may leave it off by a few meV per atom.", "r²SCAN had relaxed the crystal to 22.83 Å³ per atom.", "The first relaxation, in r²SCAN, ended with no gap, so B3LYP was also started from the starting structure. That start ended within 4 meV per atom of the first, which is too near to rank them on these k-meshes. The first one's result is given.", "Band gap (B3LYP): 1.50 eV on the run's own k-mesh. The search for edges between its points didn't find this state of the orbitals again, so the gap may be smaller."], "on_the_method": {"caveats": ["The search for edges between its points didn't find this state of the orbitals again, so the gap may be smaller."]}}, "run_times": {"this_calculation": ["The learned potential PET-OMat, first guess at the structure, which DFT may not use (56 atoms): 8 s on 4 vCPUs (Intel Xeon).", "Our DFT code, r²SCAN single point, 83 runs (56 atoms, spin-polarised): from 20 s (4 k-points) to 6.0 min (72 k-points) on 16 vCPUs, summing to 2.0 h.", "Our DFT code, r²SCAN relaxation, 2 runs (56 atoms, spin-polarised): 2.2 min (32 k-points, 6 steps) and 3.7 min (16 k-points, 5 steps) on 16 vCPUs.", "Our DFT code, r²SCAN single point, with its SCF unconverged, 5 runs (56 atoms, spin-polarised): from 9.5 min to 28 min (both of those: 3×3×3 k-mesh, light settings) on 16 vCPUs, summing to 84 min.", "Our DFT code, r²SCAN single point, 6 runs (56 atoms, spin-polarised): from 17 min to 2.3 h (both of those: 3×3×3 k-mesh, light settings) on 32 vCPUs (AMD EPYC), summing to 4.2 h.", "Our DFT code, r²SCAN single point (56 atoms, 3×3×3 k-mesh, spin-polarised, light settings): 25 min on 16 vCPUs (AMD EPYC).", "Our DFT code, r²SCAN+U single point, 88 runs (56 atoms, spin-polarised): from 13 s (4 k-points, light settings) to 4.3 min (3×3×3 k-mesh, light settings) on 16 vCPUs, summing to 81 min.", "Our DFT code, r²SCAN+U search for the lowest filling of the orbitals, 4 runs (56 atoms, 3 k-points, spin-polarised, light settings): 73 s to 3.5 min each on 4 vCPUs, summing to 9.7 min.", "Our DFT code, B3LYP single point, 4 runs (56 atoms, 4 k-points, spin-polarised): 79 s to 2.3 min each on 32 vCPUs, summing to 6.8 min.", "Our DFT code, PBEsol+U single point, 6 runs (56 atoms, 3 k-points, spin-polarised): 24 to 93 s each on 4 vCPUs, summing to 5.4 min.", "Our DFT code, B3LYP single point, 4 runs (56 atoms, 4 k-points, spin-polarised): 9.7 to 28 min each on 32 vCPUs, summing to 75 min.", "Our DFT code, B3LYP relaxation, 4 runs (56 atoms, 4 k-points, spin-polarised, 7 steps): 5.7 to 9.8 min each on 32 vCPUs, summing to 31 min.", "Our DFT code, PBEsol+U search for the lowest filling of the orbitals, 2 runs (56 atoms, 3 k-points, spin-polarised, light settings): 10 to 14 min each on 4 vCPUs (Intel Xeon).", "Our DFT code, r²SCAN single point with band energies, 2 runs (56 atoms, 4×4×4 k-mesh, bands at 50 k-points, spin-polarised): 3.0 to 4.2 min each on 16 vCPUs (AMD EPYC).", "Our DFT code, r²SCAN single point with band energies, with its SCF unconverged (56 atoms, 4×4×4 k-mesh, bands at 50 k-points, spin-polarised): 26 min on 16 vCPUs (AMD EPYC).", "Our DFT code, r²SCAN single point with band energies (56 atoms, 4×4×4 k-mesh, bands at 50 k-points, spin-polarised): 16 min on 16 vCPUs (AMD EPYC).", "Our DFT code, r²SCAN single point with band energies, 2 runs (56 atoms, 4×4×4 k-mesh, bands at 50 k-points, spin-polarised): 11 min to 2.2 h each on 32 vCPUs (AMD EPYC).", "Together these used 371 vCPU-hours."]}}